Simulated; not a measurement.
{"formula": "Ti3NbCo2", "space_group": "P4/mmm", "property": "magnetic moments under pressure", "method": {"name": "r²SCAN, from cells of slightly less and more volume with the shape and atoms relaxed, at 0 K", "program": "dft", "known_error": "In our tests of r²SCAN on three strongly magnetic metals, the net moment's fall with pressure was within 12% of the measured one in two of them, but three times too small in YFe₂, and in 29 crystals whose d ln m/d ln V was 1 or more, another meta-GGA found no magnetic order in half, and typically differed by a factor of two in the rest."}, "notes": ["The remaining notes are on the crystal's structure and ground state.", "r²SCAN puts the magnetic metals Cr, Fe and Co too low in energy beside many of their compounds, so one that has been made can seem unstable, most of all where that element is among its competing phases.", "r²SCAN can give a metal moments that are too large, or that the real one lacks, and can choose the wrong order."], "structure": {"cell": {"a": 2.982, "c": 9.974}, "sites": [["Ti", "1a", 0, 0, 0], ["Ti", "2g", 0, 0, 0.3003], ["Nb", "1d", 0.5, 0.5, 0.5], ["Co", "2h", 0.5, 0.5, 0.1519]], "relaxed_in": "r²SCAN", "starting_structure": "a calculated one from the Alexandria database"}, "values": {"log_moment_slope_with_log_volume": 1.81, "hydrostatic_bulk_modulus_GPa": 152}, "ground_state": {"method": "r²SCAN", "program": "dft", "energy_above_hull_meV_per_atom": 29, "magnetic_order": "ferromagnetic"}, "notes_on_the_results": {"notes": ["With 2% less and more volume (steps of 0.02 in ln V), and the shape and atoms relaxed, in the same magnetic order, the pressure changes by +3.15 and −2.92 GPa, which is a bulk modulus of 152 GPa. Each 1% of volume changes a by 0.29% and c by 0.42%.", "The integral of the spin density's size, which is 0.66 μB per atom, changes by −3.62% when squeezed and by +3.62% when stretched, so d ln m/d ln V is 1.81. The net moment changes by −0.012 and +0.009 μB per formula unit."]}, "run_times": {"this_property": ["r²SCAN relaxation in a fixed cell, 7 runs (6 atoms, 972 k-points, spin-polarised, 3 steps): 9 to 21 s each on 16 vCPUs, summing to 1.8 min."]}}